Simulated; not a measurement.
{"formula": "Cs2Pd3US6", "space_group": "Fmmm", "property": "effective masses", "method": {"name": "r²SCAN+rVV10 without spin–orbit coupling or phonons, as the bare bands' conductivity masses, averaged over each edge's carriers at 300 K", "program": "The DFT code and BoltzTraP2 26.3.1", "known_error": "Our tests don't cover masses that fail their checks, or that are from a gap under 0.1 eV."}, "notes": ["In reality an actinide's 5f bands are much changed by spin–orbit coupling and by correlation, which are left out, so the figures for any edge that is made of them are only a rough guide.", "The remaining notes are on the crystal's structure and ground state.", "A partly filled 5f shell has several states in r²SCAN, and a calculation can end in one that is up to 0.1 eV per atom above the lowest, with another gap and another ranking of the magnetic orders.", "The ground state's moments on uranium are the spins alone, without the orbital moments that spin–orbit coupling brings. The real moments on uranium, and their order, may be quite different, or they may vanish.", "r²SCAN puts the filled 5f levels of uranium too high and the empty ones too low, so the real gap may be much wider than r²SCAN's.", "The ground state's two gaps alone don't show whether spin–orbit coupling has inverted the bands.", "r²SCAN+rVV10 can choose the wrong magnetic order, or give one to a crystal that really has none."], "caution": "Some of these results are doubtful; see the notes after them.", "values": {"electron_mass_mₑ": null, "hole_mass_mₑ": null}, "structure": {"cell": {"a": 9.768, "b": 15.107, "c": 16.97}, "sites": [["Cs", "8f", 0.25, 0.25, 0.25], ["Cs", "8h", 0, 0.2037, 0], ["Pd", "8g", 0.3249, 0, 0], ["Pd", "16n", 0.162, 0, 0.1581], ["U", "8i", 0, 0, 0.3326], ["S", "16m", 0, 0.1051, 0.2006], ["S", "32p", 0.1914, 0.1068, 0.3997]], "relaxed_in": "r²SCAN+rVV10", "starting_structure": "a measured one from the Crystallography Open Database"}, "ground_state": {"method": "r²SCAN+rVV10", "program": "dft", "energy_above_hull_meV_per_atom": 0, "magnetic_order": "ferromagnetic", "kind_of_order_is_decided_in_this_method": false}, "notes_on_the_results": {"notes": ["Carrier masses, by BoltzTraP2 on the DFT code's bands in r²SCAN+rVV10 without spin–orbit coupling, whose gap is 0.10 eV. They are averaged over the carriers in all of a band edge's valleys at 300 K, with one relaxation time. Below, k is in the reciprocal axes of the conventional cell. The figures in these notes are only a guide, and aren't given as values.", "Electrons, whose edge lies at a point near k = (0.33, 0, 1): 0.79 mₑ along a, 1.15 along c and 10.1 along b, with a harmonic mean of 1.34. Their density-of-states mass, that of one band with both spins which would hold as many carriers as all their valleys do, is 1.62 mₑ. At the edge's own wavevector, the next band of its spin lies 0.46 eV higher. Among the states within 0.1 eV of the edge, that vertical distance falls to about 0.20 eV. The other spin's edge lies about 0.45 eV higher.", "Holes, whose edge lies at Γ: 2.87 mₑ along a, 3.41 along c and 4.39 along b, with a harmonic mean of 3.45. Their density-of-states mass, that of one band with both spins which would hold as many carriers as all their valleys do, is 1.60 mₑ. At the edge's own wavevector, the next band of its spin lies 0.32 eV lower. Among the states within 0.1 eV of the edge, that vertical distance falls to about 0.14 eV. The other spin's edge lies about 0.86 eV lower.", "With a gap under 0.1 eV the masses are unsure, since a slight error in the levels could close it, or change a light mass greatly.", "The remaining notes are on the crystal's structure and ground state.", "The magnetic order is undecided, since the lowest states are too close to rank with confidence.", "The gap depends on the order: in r²SCAN+rVV10 and on the same k-points, another state, with opposed spins and no net moment, has a gap that is 0.21 eV wider."]}, "run_times": {"this_property": ["r²SCAN+rVV10 single point with band energies, 5 runs (24 atoms, 72 k-points, spin-polarised): from 1.9 min (bands at 24 k-points) to 7.3 min (bands at 254 k-points) on 16 vCPUs (AMD EPYC), summing to 22 min.", "BoltzTraP2, band interpolation and Boltzmann transport (24 atoms, 9 bands, 402 irreducible k-points): 4 s on 4 vCPUs (AMD EPYC).", "Together these used 5.9 vCPU-hours."]}}